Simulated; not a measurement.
{"fragment": "Cl2", "formula": "Cl2", "face": "θ-CuAl₂(101)", "about": "Part of a network of reactions for the thermal atomic layer deposition of CuAl2 on itself. The slab was cut from the crystal at rev-vdW-DF2's lattice (a = 6.044, c = 4.870 Å), and is 6.3 Å thick, with its lowest 42% of atoms held and Al and Cu outermost. In rev-vdW-DF2 its surface energy is 20% above that of the lowest face that was tried, (001), at chemical potentials midway between those of the film's equilibria with its two neighbouring solids. In rev-vdW-DF2's tests of this slab with Cl, CO and an adatom, a finer k-mesh than the energies' moved an energy of adsorption by up to 0.03 eV (2.5%), a wider cell (where the site was the same) by 0.01 eV (1.1%), and more held layers by 0.11 eV (10.4%), where the percentages are of those energies' mean size. By rev-vdW-DF2's static energies this ending would take up more Al even at the film's Al-poor limit, so a lone fragment here binds to a face that would probably be partly covered. The film is taken to be this form of the crystal, though it may grow in another, or be amorphous.", "method": "Plane-wave PAW DFT. rev-vdW-DF2 made the structures and vibrations, from starts that learned potentials proposed, and r²SCAN+rVV10, optB88-vdW and RPBE are single points on those structures. optB88-vdW is close kin to rev-vdW-DF2, so their agreement shows little, and RPBE has no dispersion, so it binds large fragments too weakly. A star marks what is adsorbed. Each fragment is alone in its cell on a clean face, where a film that grows is crowded and rough. Energies are electronic, with no zero-point energy unless they say so. The slab is Al48Cu24, with its lowest 30 atoms held, in a cell of 1.41 nm² by 22.5 Å, with a dipole correction. Its k-mesh is 2×2 shifted for structures and 3×3 shifted for energies, which are extrapolated from a Gaussian smearing of 0.2 eV. Each energy had a search for lower electronic states. rev-vdW-DF2's also tested for a magnet, and the other methods have spin only where it found one. Free molecules and solids were relaxed in rev-vdW-DF2 too, in cells and meshes of their own, and each method has one cutoff for them and the slab. Atoms count as bonded within 1.22 times the sum of their covalent radii plus 0.1 Å, and hollows of different stacking aren't told apart. Wavenumbers are with the slab held still, so by the reduced mass the stretch of a bond to one of its atoms is too low, by up to about half where that atom is much the lighter.", "search": "The learned potential PET-MAD relaxed 40 starts, which were made by docking it at random sites. Another learned potential relaxed 48 more starts. DFT relaxed 3 of the proposed structures.", "known_errors": ["Against 9 binding energies of H, O and small molecules on Ru, Rh and Ir, derived from measurements, the mean absolute error was 0.33 eV (29% of the mean size) in rev-vdW-DF2, 0.49 (43%) in r²SCAN+rVV10, 0.33 (29%) in optB88-vdW and 0.29 (25%) in RPBE. In rev-vdW-DF2, all of them were too strong. RPBE's error is mostly that of NH₃ and two alkanes, which it binds too weakly or not at all. In rev-vdW-DF2, 7 differences between them of over 0.2 eV (0.61 on average) were 25% off, and 100% had the right sign. So rev-vdW-DF2 missed our pass mark (0.2 eV and 25%, with differences under 50% off and 85% right in sign). Trends between faces are barely tested. No measured case had a halogen, a precursor or a large ligand, or was on Mo or a compound.", "A random 75 early fragments were searched again, about three times as hard and from another seed. In rev-vdW-DF2 that found a state over 0.1 eV lower (3% of a mean formation energy) in 6 of them, by at most 0.8 eV. The larger ones among them had had about 50 to 65 starts on PET-MAD, where later ones have 112."], "first_starts_that_became_something_else_on_PET-MAD": {"2 Cl*": 40}, "outcome": "No minimum was found in which it stays whole. In rev-vdW-DF2 the lowest of its starts relaxed to 2 Cl*.", "run_times": ["a search for a fragment's poses with the learned potential PET-MAD (74 atoms): 112 s on 16 vCPUs (AMD EPYC).", "relaxations with a learned potential, and not DFT (74 atoms): 13 s on one shared H100.", "rev-vdW-DF2 relaxation of a slab, 4 runs (72 to 74 atoms): 53 to 174 s each on 16 vCPUs (AMD EPYC, Intel Xeon).", "rev-vdW-DF2 single point on a slab, with a search for lower electronic states, 2 runs (72 atoms): 18 to 276 s each on 16 vCPUs (AMD EPYC, Intel Xeon).", "r²SCAN+rVV10 single point on a slab, with a search for lower electronic states (72 atoms): 152 s on 16 vCPUs (Intel Xeon).", "optB88-vdW single point on a slab, with a search for lower electronic states (72 atoms): 28 s on 16 vCPUs (AMD EPYC).", "RPBE single point on a slab, with a search for lower electronic states (72 atoms): 21 s on 16 vCPUs (AMD EPYC)."]}